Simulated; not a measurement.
{"formula": "C6H8I4N4Pb", "space_group": "C2/c", "property": "refractive index and optical absorption", "method": {"name": "r²SCAN with spin–orbit coupling, by independent particles, with the shift that would give HSE06's gap without the coupling, and without excitons, local fields or phonons", "program": "dft", "known_error": "In our tests it missed 15 measured gaps of compounds of Tl, Pb or Bi by 0.4 eV on average, mostly too low, and eight refractive indices were 4% too high."}, "notes": ["Each transition is smeared by 0.1 eV, which limits how well an onset is placed.", "Local fields would lower the index and the absorption most for light polarised perpendicular to its layers. In our tests on four layered semiconductors, that index less the one within the layers was 0.2 to 0.6 too high, so a large birefringence may be half the real one, and a small one many times too small or of the wrong sign.", "If this is a halide perovskite, its gap with the coupling is far too narrow: in our tests by 0.5 eV with germanium, and in static cubic cells by 1.1 to 2.1 with tin and 1.5 with lead.", "The remaining notes are on the crystal's structure and ground state.", "Without spin–orbit coupling, the gap in r²SCAN+rVV10 of a compound of Pb, Bi or Po can be far wider than the real one, as it is in PbTe and Bi₂Te₃.", "With spin–orbit coupling a gap in r²SCAN+rVV10 is usually too narrow, so it needn't be nearer the real one than the gap without."], "caution": "Some of these results are doubtful; see the notes after them.", "structure": {"cell": {"a": 8.712, "b": 9.499, "c": 19.168, "beta": 99.34}, "sites": [["Pb", "4e", 0, 0.1495, 0.25], ["C", "8f", 0.0241, 0.3214, 0.8768], ["C", "8f", 0.0667, 0.4488, 0.9064], ["C", "8f", 0.1982, 0.2843, 0.9726], ["N", "8f", 0.1069, 0.2219, 0.9184], ["N", "8f", 0.1736, 0.4234, 0.9656], ["H", "8f", 0.0319, 0.446, 0.39], ["H", "8f", 0.0566, 0.2934, 0.6699], ["H", "8f", 0.0967, 0.1149, 0.9106], ["H", "8f", 0.2331, 0.4993, 0.9975], ["I", "8f", 0.0796, 0.1502, 0.42], ["I", "8f", 0.2436, 0.4116, 0.2452]], "relaxed_in": "r²SCAN+rVV10", "starting_structure": "a measured one from the Crystallography Open Database"}, "values": {"refractive_index_at_long_wavelengths": 2.22, "electronic_permittivity": 4.92, "refractive_index_at_589_nm": 2.47, "refractive_index_at_589_nm_by_polarisation": {"at 22° from c": 2.26, "along b": 2.54, "at 31° from a": 2.6}, "birefringence_at_long_wavelengths": 0.291, "birefringence_at_589_nm": 0.343, "abbe_number": null, "onset_of_direct_absorption_at_1_per_μm_eV": 1.78, "onset_above_band_gap_eV": 0.0, "onset_of_direct_absorption_at_10_per_μm_eV": 2.43, "direct_absorption_at_589_nm_per_μm": 2.2, "efficiency_of_an_ideal_solar_cell_0.5_μm_thick_by_direct_absorption_percent": 26.9}, "ground_state": {"method": "r²SCAN+rVV10", "program": "dft", "energy_above_hull_meV_per_atom": 148, "magnetic_order": "none"}, "notes_on_the_results": {"notes": ["Every transition is moved up by 0.46 eV, which without the coupling would make the least direct gap 2.38 eV, as in HSE06. The coupling narrows r²SCAN's least direct gap by 0.60 eV, to 1.32 eV, which the shift makes 1.78 eV. The band gap is taken as 1.78 eV too, since the change in r²SCAN's would leave the one in HSE06 at 1.80 eV, above that direct gap.", "The absorption at 589 nm is rough: near that height above the edge, a sum on this k-mesh without the coupling can give over three times the converged absorption. The absorption that is given below without the coupling is the converged one.", "Some polarisation reaches 1 per μm at 1.78 eV, and at 2.29 eV all of them do, a spread of 0.51 eV. The first polarisation lies along a and the last perpendicular to the ab plane, 89° apart.", "Up to 9 eV, the mean ε₂, smoothed by 0.1 eV, has peaks of 4.9 at 3.0 eV, 4.6 at 3.9 eV, 3.4 at 6.7 eV and 4.5 at 7.8 eV.", "Light of 589 nm lies above the direct gap, so the index there is the real part of a complex one, which we haven't tested and which can change fast with the wavelength. The mean index rises by 0.0734 from 656 to 486 nm, for an Abbe number of 20.2, which doesn't count, since the crystal absorbs at or near those wavelengths.", "Sunlight (AM1.5G) offers 20.2 mA/cm² above the band gap of 1.78 eV, of which a film 500 nm thick on a mirror, with no reflection at its front, absorbs 19.8. With only the radiative loss of a perfect absorber with that gap, a film's efficiency would be 26.9%.", "Without the coupling, by the same functional and shift, absorption would reach 1 per μm at 2.62 eV, which is 0.33 eV above its band gap of 2.29 eV; the spread between polarisations would be 0.10 eV; the index at 589 nm would be 2.35; a film's efficiency would be 9.4%.", "HSE06's own gap with the coupling is 1.53 eV, where this spectrum takes 1.78.", "The remaining notes are on the crystal's structure and ground state.", "The ground state's band edges weren't searched for again with spin–orbit coupling, so its gap with that may be too wide."]}, "run_times": {"this_property": ["r²SCAN single point, 2 runs (46 atoms): 13 s (15 k-points) and 85 s (60 k-points) on 4 vCPUs.", "r²SCAN single point with band energies (46 atoms, 15 k-points, bands at 51 k-points): 22 s on 16 vCPUs (AMD EPYC).", "r²SCAN single point with band energies, 3 runs (46 atoms, 15 k-points): from 44 s (bands at 16 k-points) to 67 s (bands at 30 k-points) on 4 vCPUs (Intel Xeon), summing to 2.9 min.", "HSE06 single point with band energies (46 atoms, 15 k-points, bands at 5 k-points): 37 s on 32 vCPUs (AMD EPYC).", "r²SCAN+SOC single point with band energies (46 atoms, 15 k-points, with a search for the band edges over many further k-points): 56 s on 16 vCPUs (Intel Xeon).", "r²SCAN+SOC single point with independent-particle optics (46 atoms, 30 k-points, 240-point k-mesh for the optics, 582 bands): 17 min on 16 vCPUs (Intel Xeon).", "r²SCAN single point with independent-particle optics, 2 runs (46 atoms, 291 bands): 95 s (30 k-points, 240-point k-mesh for the optics) and 1.9 min (24 k-points, 12-point k-mesh for the optics, k·p interpolation between the k-points) on 16 vCPUs.", "Together these used 6.5 vCPU-hours."]}}